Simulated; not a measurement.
{"formula": "HgC12N6H8Br2", "space_group": "P-1", "property": "Seebeck coefficient against doping and temperature", "of": {"carriers": "holes"}, "method": {"name": "Boltzmann equation at a constant relaxation time, on r²SCAN's bands with spin–orbit coupling and without rVV10", "program": "The DFT code and BoltzTraP2 26.3.1", "known_error": "In our only tests with gaps over 1 eV in r²SCAN, on three oxides and TiCoSb, whose gaps reach 2.2 eV, it fell short of all 14 measured coefficients, typically by a third."}, "notes": ["BoltzTraP2 interpolated the bands from 198 k-points that symmetry leaves distinct, and misses further points near the edges by about 1 meV.", "Each mass is that of one parabolic band with as many holes and the same conductivity or Seebeck coefficient. Those are of the holes alone, and count the undoped crystal's own among them.", "While one sign of carrier conducts, the coefficient depends on how the relaxation time changes with energy, and not on its length. The second set of values has scattering in proportion to the density of states, which in doped crystals missed measurements by more, nearly always falling short, and sometimes had the wrong sign.", "The highest power factor is sought among the dopings of 10¹⁷ to 10²¹ per cm³ that give the coefficient the carriers' own sign, and leave the Fermi level within 0.5 eV of the gap.", "Doping only moves the Fermi level in the static crystal's bands, which is crude at 10²¹ per cm³. Phonon drag and polarons are left out, and whether the crystal can be so doped or so heated isn't calculated.", "The remaining notes are on the crystal's structure and ground state.", "The gap in r²SCAN+rVV10 is typically 20 to 30% too narrow, by our tests."], "caution": "Some of these results are doubtful; see the notes after them.", "values": {"net_doping_per_cm3": [1e+18, 1e+19, 1e+20, 1e+21], "seebeck_coefficient_microvolt_per_K": {"300 K": [650, 452, 256, 82], "600 K": [713, 514, 316, 118], "900 K": [712, 537, 338, 134]}, "seebeck_coefficient_with_scattering_by_density_of_states_microvolt_per_K": {"300 K": [606, 408, 219, 76], "600 K": [697, 499, 303, 121], "900 K": [713, 532, 334, 135]}, "seebeck_coefficient_by_axis_microvolt_per_K": {"best conducting": {"300 K": [657, 459, 264, 89], "600 K": [720, 521, 323, 123], "900 K": [732, 541, 342, 136]}, "second": {"300 K": [619, 420, 223, 27], "600 K": [667, 468, 269, 65], "900 K": [638, 497, 298, 98]}, "third": {"300 K": [564, 366, 172, 51], "600 K": [677, 479, 287, 158], "900 K": [-143, 591, 420, 274]}}, "conductivity_over_relaxation_time_1e18_per_ohm_m_s": {"300 K": [0.013, 0.13, 1.3, 11], "600 K": [0.011, 0.11, 1.1, 10], "900 K": [0.01, 0.097, 0.96, 8.5]}, "conductivity_over_relaxation_time_by_axis_1e18_per_ohm_m_s": {"best conducting": {"300 K": [0.033, 0.33, 3.2, 30], "600 K": [0.03, 0.3, 2.9, 27], "900 K": [0.027, 0.26, 2.6, 23]}, "second": {"300 K": [0.007, 0.07, 0.66, 3.7], "600 K": [0.0044, 0.043, 0.42, 2.7], "900 K": [0.0032, 0.03, 0.29, 2.1]}, "third": {"300 K": [0.00038, 0.0037, 0.03, 0.11], "600 K": [0.00018, 0.0018, 0.017, 0.12], "900 K": [0.00036, 0.0017, 0.017, 0.16]}}, "undoped_seebeck_coefficient_microvolt_per_K": {"900 K": 357}, "undoped_seebeck_coefficient_with_scattering_by_density_of_states_microvolt_per_K": {"900 K": 481}, "undoped_seebeck_coefficient_by_axis_microvolt_per_K": {"best conducting": {"900 K": 702}, "second": {"900 K": -539}, "third": {"900 K": -185}}, "undoped_conductivity_over_relaxation_time_1e18_per_ohm_m_s": {"900 K": 0.0024}, "undoped_conductivity_over_relaxation_time_by_axis_1e18_per_ohm_m_s": {"best conducting": {"900 K": 0.005}, "second": {"900 K": 0.0014}, "third": {"900 K": 0.0008}}, "undoped_carriers_of_each_sign_per_cm3": {"900 K": 1.7e+17}, "fermi_level_below_the_valence_band_top_eV": {"300 K": [-0.13, -0.07, -0.01, 0.09], "600 K": [-0.32, -0.2, -0.08, 0.08], "900 K": [-0.52, -0.34, -0.16, 0.05]}, "conductivity_mass_in_electron_masses": {"300 K": [2.1, 2.1, 2.1, 2.5], "600 K": [2.5, 2.5, 2.5, 2.8], "900 K": [2.9, 2.9, 2.9, 3.3]}, "seebeck_mass_in_electron_masses": {"300 K": [3.4, 3.4, 3.3, 2.9], "600 K": [2.7, 2.7, 2.7, 2.2], "900 K": [2.2, 2.2, 2.1, 1.7]}, "highest_power_factor_over_relaxation_time_1e10_W_per_m_K2_s": {"300 K": 11, "600 K": 17, "900 K": 18}, "doping_at_that_power_factor_per_cm3": {"300 K": 3e+20, "600 K": 5e+20, "900 K": 5e+20}, "seebeck_coefficient_at_that_power_factor_microvolt_per_K": {"300 K": 163, "600 K": 181, "900 K": 194}, "gap_of_these_bands_eV": 1.35}, "structure": {"cell": {"a": 7.424, "b": 7.664, "c": 7.414, "alpha": 114.87, "beta": 92.88, "gamma": 109.2}, "sites": [["Hg", "1a", 0, 0, 0], ["C", "2i", 0.1505, 0.5072, 0.4194], ["C", "2i", 0.3263, 0.5156, 0.3344], ["C", "2i", 0.3436, 0.486, 0.8101], ["C", "2i", 0.3441, 0.2986, 0.6652], ["C", "2i", 0.4886, 0.703, 0.4099], ["C", "2i", 0.4871, 0.3349, 0.1221], ["N", "2i", 0.0037, 0.3211, 0.3566], ["N", "2i", 0.1489, 0.6869, 0.5625], ["N", "2i", 0.3252, 0.3353, 0.1908], ["H", "2i", 0.216, 0.4944, 0.8724], ["H", "2i", 0.2153, 0.1555, 0.6087], ["H", "2i", 0.4844, 0.8446, 0.5277], ["H", "2i", 0.482, 0.1858, 0.0073], ["Br", "2i", 0.1383, 0.8291, 0.1652]], "relaxed_in": "r²SCAN+rVV10", "starting_structure": "a measured one from the Crystallography Open Database"}, "ground_state": {"method": "r²SCAN+rVV10", "program": "dft", "energy_above_hull_meV_per_atom": 337, "magnetic_order": "none"}, "notes_on_the_results": {"notes": ["The undoped crystal's own electrons and holes change the coefficient by 10 μV/K or more up to 10¹⁸ per cm³ at 900 K, and the second set's often at heavier doping and lower temperature too. Those values hang on the gap, and on giving electrons and holes the same relaxation time. r²SCAN usually makes a gap too narrow. HSE06 gives these bands a gap of 2.51 eV.", "The bands have a gap of 1.35 eV, against a gap of 1.36 eV without spin–orbit coupling.", "Within 0.3 eV of their top, the valence bands have maxima at the zone-boundary point k = (0.5, 0, 0) (one valley). Here k is in the reciprocal axes of the conventional cell. Valleys with a barrier of under 15 meV between them count as one.", "The undoped values hang on the gap, and the coefficient above all on the assumption that electrons and holes have the same relaxation time. At 300 and 600 K the gap is too wide for the sums to give them.", "The values without an axis are for grains of all orientations side by side. In so low a symmetry the axes are the conductivity's principal ones, which are found anew at each doping and temperature. It can conduct under 5% as well along the third as it does at best, so the coefficient there is of little use, and a few carriers of the other sign can set it.", "The remaining notes are on the crystal's structure and ground state.", "Its volume ends 6% smaller and its cell's c ends 6% shorter than in the measured structure from which it began. The calculation leaves out thermal and zero-point expansion."]}, "run_times": {"this_property": ["r²SCAN single point (29 atoms, 3×3×3 k-mesh): 17 s on 4 vCPUs (AMD EPYC).", "r²SCAN single point (29 atoms, 120 k-points): 12 s on 16 vCPUs (AMD EPYC).", "r²SCAN single point with band energies, 2 runs (29 atoms, 3×3×3 k-mesh): 6 s (bands at 8 k-points) and 15 s (bands at 124 k-points) on 16 vCPUs (AMD EPYC).", "r²SCAN+SOC single point with band energies, 2 runs (29 atoms, 3×3×3 k-mesh): 33 s (bands at 169 k-points) and 53 s (bands at 61 k-points) on 16 vCPUs.", "BoltzTraP2, band interpolation and Boltzmann transport (29 atoms, 8 bands, 198 irreducible k-points): 5 s on 4 vCPUs (Intel Xeon).", "BoltzTraP2, band interpolation and search for valleys (29 atoms, 8 bands, 198 irreducible k-points): 2 s on 4 vCPUs (Intel Xeon).", "Together these used 33 vCPU-minutes."]}}